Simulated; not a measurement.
{"formula": "TaNi2TeSe2", "space_group": "P2_1/m", "property": "band gap", "method": {"name": "HSE06, without phonons or spin–orbit coupling, but for the values that name the coupling", "program": "dft", "known_error": "In our tests HSE06 closed several narrow gaps, of up to 0.3 eV, and an optical one of 0.75 eV. A zero can also be false where the real crystal has a lower symmetry."}, "notes": ["The calculation keeps the crystal's symmetry, so it could miss a gap that needs orbitals or charges to order, or atoms to pair."], "structure": {"cell": {"a": 7.416, "b": 3.662, "c": 9.755, "beta": 107.68}, "sites": [["Ni", "2e", 0.041, 0.25, 0.4305], ["Ni", "2e", 0.5877, 0.25, 0.0888], ["Ta", "2e", 0.2138, 0.25, 0.7086], ["Te", "2e", 0.7176, 0.25, 0.5041], ["Se", "2e", 0.5605, 0.25, 0.839], ["Se", "2e", 0.9287, 0.25, 0.17]], "relaxed_in": "r²SCAN+rVV10", "starting_structure": "a calculated one from the Open Quantum Materials Database"}, "values": {"band_gap_eV": 0.0, "band_gap_with_spin_orbit_eV": 0.0}, "ground_state": {"method": "r²SCAN+rVV10", "program": "dft", "energy_above_hull_meV_per_atom": 20, "band_gap_eV": 0.0, "band_gap_with_spin_orbit_eV": 0.0, "magnetic_order": "none"}, "notes_on_the_results": {"notes": ["When HSE06 is made self-consistent with spin–orbit coupling, there is still no gap."]}, "run_times": {"this_property": ["HSE06 single point with band energies (12 atoms, 70 k-points, bands at 11 k-points): 48 s on 16 vCPUs (AMD EPYC).", "HSE06 single point (12 atoms, 70 k-points): 41 s on 16 vCPUs (AMD EPYC).", "r²SCAN+SOC single point with band energies (12 atoms, 120 k-points, with a search for the band edges over many further k-points): 29 s on 16 vCPUs (AMD EPYC).", "HSE06+SOC single point with band energies (12 atoms, 70 k-points, bands at 2 k-points): 5.1 min on 32 vCPUs (AMD EPYC).", "r²SCAN single point (12 atoms, 48 k-points): 15 s on 4 vCPUs (AMD EPYC).", "r²SCAN single point (12 atoms, 336 k-points): 17 s on 16 vCPUs (AMD EPYC).", "r²SCAN single point with band energies (12 atoms, 180 k-points, bands at 270 k-points): 19 s on 16 vCPUs (AMD EPYC).", "Together these used 3.4 vCPU-hours."]}}